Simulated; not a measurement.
{"formula": "CuSc5S8", "space_group": "F-43m", "property": "elastic stiffness", "method": {"name": "r²SCAN, from the stresses under strains of about 1% with the atoms relaxed, at 0 K", "program": "dft", "known_error": "In our tests of r²SCAN on semiconductors and insulators without moments, the bulk modulus was typically 6% from the measured one (167 crystals), and the shear modulus 4%, mostly too high (57)."}, "notes": ["The constants are the independent ones, in Voigt's notation.", "The first three moduli are a polycrystal's, as Hill's means of Reuss's and Voigt's bounds, and they give the sound speeds and the Debye temperature. The hydrostatic bulk modulus is a single crystal's, in the limit of zero pressure. The minimum conductivity is Cahill's estimate of what vibrations alone would carry in the same solid fully disordered, at high temperature, and isn't the crystal's.", "An elastically stable crystal can still have unstable vibrations.", "The remaining notes are on the crystal's structure and ground state.", "r²SCAN puts Cu's and Ag's filled d levels too high, so such a compound's gap is typically 0.6 to 1.1 eV too narrow, and can close."], "values": {"bulk_modulus_GPa": 79.6, "shear_modulus_GPa": 27.9, "young_modulus_GPa": 75.1, "poisson_ratio": 0.34, "elastically_stable": true, "elastic_constants_GPa": {"C11": 106, "C12": 66.2, "C44": 34.9}, "density_g_per_cm3": 3.06, "hydrostatic_bulk_modulus_GPa": 79.6, "bulk_modulus_bounds_GPa": [79.6, 79.6], "shear_modulus_bounds_GPa": [26.9, 29.0], "universal_anisotropy_index": 0.38, "bulk_over_shear_modulus": 2.85, "young_moduli_along_x_y_z_GPa": [55.6, 55.6, 55.6], "linear_compressibilities_along_x_y_z_per_TPa": [4.19, 4.19, 4.19], "longitudinal_sound_speed_km_per_s": 6.18, "transverse_sound_speed_km_per_s": 3.02, "mean_sound_speed_km_per_s": 3.4, "debye_temperature_K": 366, "minimum_lattice_thermal_conductivity_W_per_m_K": 0.89}, "structure": {"cell": {"a": 10.577}, "sites": [["Cu", "4a", 0, 0, 0], ["Sc", "4c", 0.25, 0.25, 0.25], ["Sc", "16e", 0.6304, 0.6304, 0.6304], ["S", "16e", 0.3832, 0.3832, 0.3832], ["S", "16e", 0.8715, 0.8715, 0.8715]], "relaxed_in": "r²SCAN", "starting_structure": "a calculated one from the Alexandria database"}, "ground_state": {"method": "r²SCAN", "program": "dft", "energy_above_hull_meV_per_atom": 40, "magnetic_order": "none"}, "run_times": {"this_property": ["r²SCAN relaxation in a fixed cell for the elastic constants, 3 runs (14 atoms, 4×4×4 k-mesh): from 14 s (2 steps) to 52 s (5 steps) on 4 vCPUs, summing to 1.9 min."]}}